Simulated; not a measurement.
{"formula": "TlGa2F9", "space_group": "P321", "property": "effective masses", "method": {"name": "r²SCAN without spin–orbit coupling or phonons, as the bare bands' conductivity masses, averaged over each edge's carriers at 300 K", "program": "The DFT code and BoltzTraP2 26.3.1", "known_error": "We have no test on bands as narrow as its holes', whose masses depend strongly on the functional, and whose real carriers often hop as small polarons, while in our tests the electrons' masses of 12 semiconductors were 8% off HSE06's."}, "notes": ["A carrier's mass is the harmonic mean over directions.", "The distance to the next band is the least at one k-point, among the states within 0.1 eV of the edge.", "The remaining notes are on the crystal's structure and ground state.", "The gap of a halide in r²SCAN is typically 25 to 35% too narrow, by our tests."], "structure": {"cell": {"a": 4.96, "c": 7.144}, "sites": [["Tl", "1a", 0, 0, 0], ["Ga", "2d", "1/3", "2/3", 0.35], ["F", "3f", 0.6265, 0, 0.5], ["F", "6g", 0.0343, 0.3533, 0.1928]], "relaxed_in": "r²SCAN", "starting_structure": "a calculated one, made by putting other elements into a structure from the Materials Project or the Crystallography Open Database and relaxing it with the learned potential PET-OMat"}, "values": {"electron_mass_mₑ": 0.67, "electron_masses_by_direction_mₑ": {"in the ab plane": 0.68, "along c": 0.66}, "electron_density_of_states_mass_mₑ": 0.65, "effective_density_of_conduction_states_at_300_K_per_cm3": 1.3e+19, "conduction_bottom_at": "Γ", "distance_to_the_next_conduction_band_eV": 4.2, "hole_mass_mₑ": 12, "hole_masses_by_direction_mₑ": {"in the ab plane": 11, "along c": 12}, "hole_density_of_states_mass_mₑ": 21, "effective_density_of_valence_states_at_300_K_per_cm3": 2.4e+21, "valence_top_at": "L", "distance_to_the_next_valence_band_eV": 0.0}, "ground_state": {"method": "r²SCAN", "program": "dft", "energy_above_hull_meV_per_atom": 25, "magnetic_order": "none"}, "run_times": {"this_property": ["r²SCAN single point with band energies, 2 runs (12 atoms, 72 k-points): 12 s (bands at 73 k-points) and 14 s (bands at 54 k-points) on 4 vCPUs (Intel Xeon).", "r²SCAN single point with band energies, 3 runs (12 atoms, 72 k-points): from 9 s (bands at 320 k-points) to 16 s (bands at 289 k-points) on 16 vCPUs, summing to 39 s.", "BoltzTraP2, band interpolation and Boltzmann transport (12 atoms, 10 bands, 376 irreducible k-points): 8 s on 4 vCPUs (Intel Xeon).", "Together these used 13 vCPU-minutes."]}}